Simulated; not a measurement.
{"formula": "LaCuGa2", "space_group": "Cmcm", "property": "Bader charges", "method": {"name": "r²SCAN, with Bader's analysis of the density", "program": "our DFT code", "known_error": "In our tests on over 100 crystals, our DFT code's and VASP's mean charges of an element differed by 0.01 e in the median, and by about 0.3 e at most, in perchlorates, where our DFT code's match a calculation with all the electrons."}, "notes": ["A Bader charge is not an oxidation state: in a salt it's usually smaller, and in an alloy it also counts how the atoms share the space.", "Our own script averages the atoms' charges, and gives any maximum of the density on a bond between two like atoms of a non-metal or metalloid to those atoms.", "Electrons between the atoms, as in an electride, count as an atom's unless the density has a maximum there."], "structure": {"cell": {"a": 4.59, "b": 10.34, "c": 6.615}, "sites": [["La", "4c", 0, 0.0986, 0.25], ["Cu", "4c", 0, 0.7978, 0.25], ["Ga", "8f", 0, 0.3767, 0.057]], "relaxed_in": "r²SCAN", "starting_structure": "a calculated one from the Alexandria database"}, "values": {"mean_charges_e": {"La": 1.36, "Cu": -0.48, "Ga": -0.44}, "mean_basin_volumes_Å3": {"La": 21.8, "Cu": 17.2, "Ga": 19.8}}, "ground_state": {"method": "r²SCAN", "program": "our DFT code", "energy_above_hull_meV_per_atom": 109, "magnetic_order": "none"}, "notes_on_the_results": {"notes": ["The remaining notes are on the crystal's structure and ground state.", "Another structure of this formula, one from OQMD in space group Cmmm, lies 69 meV per atom below the crystal."]}, "run_times": {"this_property": ["Our DFT code, r²SCAN single point with Bader charges (8 atoms, 576 k-points): 38 s on 4 vCPUs (Intel Xeon)."]}}